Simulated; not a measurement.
{"material": "Pnma Co₂Si(100) on I-42m Cu₂ZnGeSe₄(101)", "family": "metals on semiconductors and insulators", "design": {"substrate": "Cu2ZnGeSe4", "film": "Co2Si", "fit": 1}, "method": "One abrupt interface between two stoichiometric slabs in vacuum, at 0 K, with the film strained to the substrate. Indices are on the axes of each space group's standard setting. Each crystal was relaxed beforehand in r²SCAN+rVV10 in VASP. The learned potential PET-MAD ranked its faces and endings, and with D3 chose the arrangement, and but for magnetic metals and some other magnets set the film's thinning and inner displacements and each slab's far face, which DFT holds as they are. r²SCAN+rVV10 in our DFT code (PAW, 480 eV, dipole correction) relaxed up to 6 Å on each side of the interface, and the same atoms of each slab alone, for up to three pairs of endings. The values are those of the pair with the highest work of separation less the cost of its two cuts, which is the potential's less what the bare slabs gain in DFT. Band edges are those of the unstrained bulk crystals in HSE06, plus any spin–orbit shift from r²SCAN in VASP, lined up by the atoms' potentials in each slab's middle, and followed to the interface along any field there.", "check_against_measurements": {"summary": "The barriers were compared with published measurements on 249 pairs, whatever face was measured and with a pair's two barriers related by its measured gap, and were 0.45 eV off for electrons and 0.53 for holes (root mean square), with the largest misses on wide gaps. Their differences between two substrates under one metal beat predicting none, though for electrons only narrowly without the gaps of over 5 eV, but those between two metals on one substrate didn't: they were 0.44 eV off against 0.38, though 70% of those measured at 0.2 eV or more had the right sign. The works were compared with those of 62 pairs, mostly from liquid drops on ceramics or glass and then raised by 28% (the median by which the solid metals' calculated surface energies exceed their liquids' measured surface tensions), and were 0.76 J/m² too high on average, most of all on nitrides, SiC and diamond, and their differences were worse than predicting none (1.04 against 0.54 J/m²). The dipole is unchecked. Where two metals' barriers were calculated to differ by 0.65 eV or more, the measured difference was typically a third of that, so a ranking of metals is the calculation's, and may not hold in real contacts. The 25 electron barriers that were calculated at 0.6 eV or less, with 1.5 eV or more for holes, were 0.5 eV too low on average. About a fifth of the library was added after this comparison: most of its magnets, ordered alloys and semimetals, every crystal of over 24 atoms, and those with Pr, Nd or a noble gas. Eleven electron barriers with those metals, seven of them Cr's, were then 0.77 eV off, or 0.43 without Cr on BN, which was 2.2 eV too low. Three more were stopped unfinished.", "properties": {"electron barrier": {"bar": "missed, with an error in a change of substrate of 0.63 eV, against a bar of 0.40 and 1.31 for predicting no change", "least_change_taken_as_resolved": "0.65 eV"}, "hole barrier": {"bar": "missed, with an error in a change of substrate of 0.80 eV, against a bar of 0.40 and 1.71 for predicting no change", "least_change_taken_as_resolved": "0.8 eV"}}, "failed": {"a barrier's change between two metals on one substrate": "an error of 0.44 eV, against a bar of 0.40 and 0.38 for predicting no change", "work of separation": "an error in a change of 1.04 J/m², against a bar of 0.45 and 0.54 for predicting no change"}}, "known_limit": "Against measurements of liquid metals on crystals with a gap, this method's works of separation did worse than predicting no change. They are those of ideal, clean faces, and can be many times the measured ones, above all on diamond, SiC and nitrides. Our DFT code often warns that a k-mesh, which is shifted off Γ, lacks the crystal's symmetry. For 107 bulk crystals with that warning, the HSE06 gaps were within 0.1 eV of VASP's. Its effect on the slabs is untested.", "warnings": ["Co₂Si is taken to have no magnetic order, and so has no spin here, whether or not r²SCAN would give it a moment.", "Nothing tests how far the two crystals would react in time, or whether this interface could be grown. Other faces, endings or oxygen contents can give very different values."], "caution": "Some of these results are doubtful; see the notes after them.", "substrate": {"formula": "Cu2ZnGeSe4", "space_group": "I-42m", "lattice_lengths_A": [5.562, 5.562, 11.136], "face": "(101)", "cells_in_the_ending": 1, "outer_planes_before_relaxing": "Se, Ge at 0.6 Å, Se at 1.2 Å, Cu at 1.8 Å", "on_the_relaxed_bare_face": "each element's outermost atom lies at a depth of 0.0 Å for Se, 1.1 Å for Ge, 1.7 Å for Cu and 3.0 Å for Zn", "hse06_gap_eV": 0.8, "r2scan_rvv10_gap_without_spin_orbit_coupling_eV": 0.11, "spin_orbit_coupling_included": true, "bare_ionisation_energy_eV": 5.71, "bare_electron_affinity_eV": 4.92}, "film": {"formula": "Co2Si", "space_group": "Pnma", "lattice_lengths_A": [4.798, 3.659, 6.982], "face": "(100)", "cells_in_the_ending": 1, "outer_planes_before_relaxing": "Co, Co at 0.4 Å, CoSi at 1.1 Å, CoSi at 1.7 Å", "on_the_relaxed_bare_face": "each element's outermost atom lies at a depth of 0.0 Å for Co and 0.7 Å for Si", "note": "The lattice lengths are the unstrained crystal's, and the bare levels the strained film's.", "bare_work_function_eV": 4.09}, "fit": "4 cells of Co₂Si(100) on 3 of Cu₂ZnGeSe₄(101), with [001] along [11-1], in 103.8 Å² and 240 atoms; the film is strained by +4.1% and −2.4% in the plane and −0.4% along its normal", "values": {"electron_barrier_eV": 0.12, "hole_barrier_eV": 0.68, "work_of_separation_J_per_m2": 2.81, "shortest_distance_across_A": 2.24, "interface_dipole_eV": -0.95}, "standard_errors": {"electron_barrier_eV": 0.2, "hole_barrier_eV": 0.2, "interface_dipole_eV": 0.2}, "definitions": {"electron_barrier_eV": "The substrate's conduction edge less the Fermi level.", "hole_barrier_eV": "The Fermi level less the substrate's valence edge.", "work_of_separation_J_per_m2": "The energy to part the interface into two relaxed slabs, with the film still strained.", "shortest_distance_across_A": "The shortest distance between an atom of the substrate and one of the film.", "interface_dipole_eV": "How far joining raises the film's levels against the substrate's, from where a common vacuum level puts them.", "standard_errors": "Rough allowances for tied endings, a field in a slab, charge in r²SCAN's bands or a semimetal's gap on the k-mesh. They aren't statistical, and leave out the method's own error."}, "search": ["the learned potential PET-MAD, with D3's dispersion, relaxed 96 placings of 6 pairs of endings, and has a work of separation of 2.89 J/m² for this one", "Cu₂ZnGeSe₄ ends, before relaxing and in one cell of its face, in Se, Ge at 0.6 Å, Se at 1.2 Å, Cu at 1.8 Å", "Co₂Si ends, before relaxing and in one cell of its face, in Co, Co at 0.4 Å, CoSi at 1.1 Å, CoSi at 1.7 Å"], "other_endings": ["in the same DFT with Cu₂ZnGeSe₄ ending in Cu, Se at 0.6 Å, Zn at 1.2 Å, Se at 1.9 Å, which ranks 0.58 J/m² behind: electron barrier 0.17 eV, hole barrier 0.62 eV, dipole −1.02 eV and work of separation 2.23 J/m², with a bare ionisation energy of 5.73 eV for Cu₂ZnGeSe₄ and Co–Se nearest across (its joined cell's furthest atom, of Zn, moved 1.68 Å; less sure, for charge in r²SCAN's own bands, a rearranged joined cell and the start of a reaction or of mixing)", "in the same DFT with Co₂Si ending in Co, CoSi at 0.7 Å, CoSi at 1.3 Å, Co at 2.0 Å, which ranks 0.58 J/m² behind: electron barrier 0.28 eV, hole barrier 0.52 eV, dipole −0.75 eV and work of separation 2.15 J/m², with a bare work function of 4.45 eV for Co₂Si and Co–Se nearest across (its joined cell's furthest atom, of Ge, moved 1.07 Å; less sure, for charge in r²SCAN's own bands and the start of a reaction or of mixing)"], "bonding": "shortest distance across 2.24 Å (Co–Ge, the film's atom first); contacts within 1.17 times their covalent radii and 0.7 Å of both atoms' shortest: Co–Ge 9.6 per nm² at 2.24–2.73 Å, Co–Se 16.4 per nm² at 2.24–2.55 Å, Co–Cu 2.9 per nm² at 2.53–2.74 Å, Si–Se 1.0 per nm² at 2.67 Å, Si–Ge 1.0 per nm² at 2.69 Å", "structure": {"cell_A": [[-2.781, 6.224, 0.0], [-13.904, -6.224, 0.0], [0.0, 0.0, 50.4]], "symbols": "Cu Se Zn Se Cu Se Ge Se Cu Se Zn Se Cu Se Ge Se Cu Se Zn Se Cu Se Ge Se Cu Se Zn Se Cu Se Ge Se Cu Se Zn Se Cu Se Ge Se Cu Se Zn Se Cu Se Ge Se Cu Se Zn Se Cu Se Ge Se Cu Se Zn Se Cu Se Ge Se Cu Se Zn Se Cu Se Ge Se Cu Se Zn Se Cu Se Ge Se Cu Se Zn Se Cu Se Ge Se Cu Se Zn Se Cu Se Ge Se Cu Se Zn Se Cu Se Ge Se Cu Se Zn Se Cu Se Ge Se Cu Se Zn Se Cu Se Ge Se Co Si Si Co Co Co Co Si Si Co Co Co Co Si Si Co Co Co Co Si Si Co Co Co Co Si Si Co Co Co Co Si Si Co Co Co Co Si Si Co Co Co Co Si Si Co Co Co Co Si Si Co Co Co Co Si Si Co Co Co Co Si Si Co Co Co Co Si Si Co Co Co Co Si Si Co Co Co Co Si Si Co Co Co Co Si Si Co Co Co Co Si Si Co Co Co Co Si Si Co Co Co Co Si Si Co Co Co Co Si Si Co Co Co Co Si Si Co Co Co", "substrate_atoms": 120, "positions_from_the_learned_potential_A": [[-8.16, 3.06, 8.13], [-3.96, -1.66, 7.31], [-5.14, -0.29, 8.78], [-9.83, 1.98, 9.19], [-5.93, 3.89, 9.46], [-1.52, -0.62, 10.26], [-8.33, 1.33, 10.94], [-6.98, 3.21, 11.52], [-5.63, -1.17, 12.09], [-9.71, 0.59, 12.77], [-5.56, 2.51, 13.4], [-4.14, 4.43, 14.02], [-8.34, 0.02, 14.64], [-6.98, 1.85, 15.31], [-5.56, -2.47, 15.88], [-4.2, -0.58, 16.46], [-5.56, 1.26, 17.13], [-9.71, 3.07, 17.75], [-2.78, -1.23, 18.37], [-6.92, 0.69, 19.0], [-8.34, 2.5, 19.62], [-6.98, 4.34, 20.28], [-5.56, 0.01, 20.86], [-9.76, 1.91, 21.44], [-5.56, 3.74, 22.1], [-4.14, 5.56, 22.72], [-8.34, 1.25, 23.35], [-6.92, 3.18, 23.97], [-5.56, -1.24, 24.59], [-9.76, 0.6, 25.26], [-5.56, 2.5, 25.83], [-4.2, 4.37, 26.42], [-8.22, 0.12, 27.01], [-6.84, 1.88, 27.8], [-5.69, -2.54, 28.41], [-4.19, -0.64, 28.76], [-5.26, 1.29, 29.55], [-3.78, 2.99, 30.45], [-3.7, -1.48, 30.92], [-6.88, 1.14, 31.26], [-2.6, 3.06, 8.13], [-15.08, -1.66, 7.31], [-16.26, -0.29, 8.78], [-4.27, 1.98, 9.19], [-14.27, -2.33, 9.46], [-12.64, -0.62, 10.26], [-2.77, 1.33, 10.94], [-15.32, -3.01, 11.52], [-2.85, 5.06, 12.09], [-4.14, 0.59, 12.77], [-13.9, -3.72, 13.4], [-12.49, -1.79, 14.02], [-2.78, 0.02, 14.64], [-1.42, 1.85, 15.31], [-2.78, 3.75, 15.88], [-15.32, -0.58, 16.46], [-13.9, -4.96, 17.13], [-4.14, 3.07, 17.75], [-13.9, -1.23, 18.37], [-1.36, 0.69, 19.0], [-2.78, 2.5, 19.62], [-15.32, -1.89, 20.28], [-13.9, -6.21, 20.86], [-4.2, 1.91, 21.44], [-13.9, -2.48, 22.1], [-12.49, -0.67, 22.72], [-2.78, 1.25, 23.35], [-15.27, -3.05, 23.97], [-2.78, 4.99, 24.59], [-4.2, 0.6, 25.26], [-13.9, -3.73, 25.83], [-12.6, -1.79, 26.34], [-2.67, 0.1, 27.03], [-1.17, 1.79, 27.77], [-2.75, 3.59, 28.19], [-15.26, -0.79, 28.87], [-12.96, -5.06, 30.04], [-12.41, -2.75, 30.24], [-14.59, -2.01, 31.0], [-1.2, 0.64, 30.92], [-10.94, -3.16, 8.13], [-9.52, -1.66, 7.31], [-10.7, -0.29, 8.78], [-12.61, -4.24, 9.19], [-8.71, -2.33, 9.46], [-7.08, -0.62, 10.26], [-11.11, -4.89, 10.94], [-9.76, -3.01, 11.52], [-11.19, -1.17, 12.09], [-15.27, 0.59, 12.77], [-8.34, -3.72, 13.4], [-6.92, -1.79, 14.02], [-13.9, 0.02, 14.64], [-12.54, 1.85, 15.31], [-11.12, -2.47, 15.88], [-9.76, -0.58, 16.46], [-11.12, 1.26, 17.13], [-12.49, -3.15, 17.75], [-8.34, -1.23, 18.37], [-12.49, 0.69, 19.0], [-11.12, -3.72, 19.62], [-9.76, -1.89, 20.28], [-11.12, 0.01, 20.86], [-12.54, -4.32, 21.44], [-8.34, -2.48, 22.1], [-6.92, -0.67, 22.72], [-11.12, -4.97, 23.35], [-9.71, -3.05, 23.97], [-11.12, -1.24, 24.59], [-15.32, 0.6, 25.26], [-8.34, -3.73, 25.83], [-6.98, -1.86, 26.44], [-13.9, 0.07, 27.12], [-9.7, -4.32, 27.71], [-11.11, -2.32, 28.17], [-9.63, -0.57, 28.83], [-10.95, 1.31, 29.49], [-6.99, -2.98, 30.66], [-10.18, -0.5, 31.24], [-13.12, 1.29, 30.91], [-13.87, -1.84, 43.09], [-12.95, -3.88, 42.95], [-2.18, 4.67, 42.58], [-0.33, 0.55, 42.33], [-1.27, 2.65, 41.87], [-14.72, 0.07, 41.62], [-12.88, -4.05, 40.73], [-13.82, -1.94, 40.79], [-0.25, 0.36, 40.14], [-2.1, 4.5, 40.18], [-1.14, 2.36, 39.44], [-14.86, 0.38, 39.15], [-13.9, -1.77, 38.5], [-12.97, -3.84, 38.34], [-2.2, 4.72, 37.88], [-0.34, 0.56, 37.76], [-1.29, 2.74, 37.06], [-14.67, -0.01, 36.78], [-12.86, -4.06, 36.08], [-13.8, -1.99, 35.91], [-0.26, 0.39, 35.48], [-2.11, 4.51, 35.41], [-1.13, 2.36, 34.61], [-14.87, 0.36, 34.41], [-13.91, -1.82, 33.62], [-12.91, -3.87, 33.53], [-2.26, 4.74, 33.17], [-0.33, 0.6, 32.97], [-2.09, 2.57, 31.93], [-14.65, 0.04, 32.07], [-3.44, 2.83, 43.09], [-2.53, 0.79, 42.95], [-5.65, 3.12, 42.58], [-3.81, -1.01, 42.33], [-4.75, 1.09, 41.87], [-4.29, 4.73, 41.62], [-2.45, 0.62, 40.73], [-3.39, 2.73, 40.79], [-3.73, -1.2, 40.14], [-5.58, 2.95, 40.18], [-4.62, 0.81, 39.44], [-4.43, 5.05, 39.15], [-3.47, 2.9, 38.5], [-2.54, 0.83, 38.34], [-5.67, 3.16, 37.88], [-3.81, -1.0, 37.76], [-4.79, 1.17, 37.09], [-4.27, 4.7, 36.79], [-2.46, 0.64, 36.07], [-3.38, 2.7, 36.07], [-3.74, -1.17, 35.49], [-5.6, 2.97, 35.47], [-4.65, 0.82, 34.68], [-4.47, 5.14, 34.39], [-3.54, 2.98, 33.87], [-2.61, 0.88, 33.53], [-5.71, 3.29, 33.26], [-3.88, -0.92, 33.08], [-4.64, 1.5, 32.21], [-4.35, 4.69, 31.93], [-6.91, 1.28, 43.09], [-6.0, -0.77, 42.95], [-9.13, 1.56, 42.58], [-7.28, -2.56, 42.33], [-8.22, -0.47, 41.87], [-7.77, 3.18, 41.62], [-5.93, -0.93, 40.73], [-6.87, 1.17, 40.79], [-7.2, -2.75, 40.14], [-9.06, 1.39, 40.18], [-8.1, -0.75, 39.44], [-7.91, 3.49, 39.15], [-6.95, 1.34, 38.5], [-6.02, -0.73, 38.34], [-9.15, 1.61, 37.88], [-7.29, -2.55, 37.76], [-8.26, -0.38, 37.09], [-7.75, 3.11, 36.8], [-5.93, -0.95, 36.09], [-6.84, 1.12, 35.99], [-7.19, -2.78, 35.49], [-9.04, 1.37, 35.46], [-8.08, -0.8, 34.71], [-7.92, 3.49, 34.42], [-6.88, 1.38, 33.68], [-6.03, -0.75, 33.57], [-9.15, 1.64, 33.28], [-7.29, -2.54, 32.97], [-8.22, -0.3, 32.41], [-7.79, 3.14, 31.98], [-10.39, -0.28, 43.09], [-9.48, -2.32, 42.95], [-12.6, 0.0, 42.58], [-10.76, -4.12, 42.33], [-11.7, -2.02, 41.87], [-11.24, 1.62, 41.62], [-9.41, -2.49, 40.73], [-10.35, -0.38, 40.79], [-10.68, -4.31, 40.14], [-12.53, -0.16, 40.18], [-11.57, -2.3, 39.44], [-11.38, 1.93, 39.15], [-10.42, -0.21, 38.5], [-9.49, -2.29, 38.34], [-12.63, 0.05, 37.88], [-10.77, -4.11, 37.76], [-11.75, -1.94, 37.08], [-11.22, 1.55, 36.79], [-9.4, -2.51, 36.08], [-10.32, -0.44, 36.02], [-10.66, -4.33, 35.49], [-12.51, -0.17, 35.39], [-11.54, -2.35, 34.68], [-11.35, 1.96, 34.4], [-10.4, -0.24, 33.77], [-9.48, -2.29, 33.44], [-12.57, -0.04, 33.15], [-10.7, -4.15, 33.06], [-11.62, -1.98, 32.29], [-11.11, 1.58, 32.0]], "relaxed_positions_A": [[-8.16, 3.06, 8.13], [-3.96, -1.66, 7.31], [-5.14, -0.29, 8.78], [-9.83, 1.98, 9.19], [-5.93, 3.89, 9.46], [-1.52, -0.62, 10.26], [-8.33, 1.33, 10.94], [-6.98, 3.21, 11.52], [-5.63, -1.17, 12.09], [-9.71, 0.59, 12.77], [-5.56, 2.51, 13.4], [-4.14, 4.43, 14.02], [-8.34, 0.02, 14.64], [-6.98, 1.85, 15.31], [-5.56, -2.47, 15.88], [-4.2, -0.58, 16.46], [-5.56, 1.26, 17.13], [-9.71, 3.07, 17.75], [-2.78, -1.23, 18.37], [-6.92, 0.69, 19.0], [-8.34, 2.5, 19.62], [-6.98, 4.34, 20.28], [-5.56, 0.01, 20.86], [-9.76, 1.91, 21.44], [-5.56, 3.74, 22.1], [-4.14, 5.56, 22.72], [-8.34, 1.25, 23.35], [-6.92, 3.18, 23.97], [-5.56, -1.24, 24.59], [-9.76, 0.6, 25.26], [-5.56, 2.5, 25.83], [-4.21, 4.37, 26.4], [-8.21, 0.11, 27.01], [-6.84, 1.87, 27.8], [-5.7, -2.53, 28.4], [-4.19, -0.64, 28.76], [-5.25, 1.3, 29.55], [-3.78, 3.0, 30.47], [-3.7, -1.48, 30.95], [-6.88, 1.14, 31.26], [-2.6, 3.06, 8.13], [-15.08, -1.66, 7.31], [-16.26, -0.29, 8.78], [-4.27, 1.98, 9.19], [-14.27, -2.33, 9.46], [-12.64, -0.62, 10.26], [-2.77, 1.33, 10.94], [-15.32, -3.01, 11.52], [-2.85, 5.06, 12.09], [-4.14, 0.59, 12.77], [-13.9, -3.72, 13.4], [-12.49, -1.79, 14.02], [-2.78, 0.02, 14.64], [-1.42, 1.85, 15.31], [-2.78, 3.75, 15.88], [-15.32, -0.58, 16.46], [-13.9, -4.96, 17.13], [-4.14, 3.07, 17.75], [-13.9, -1.23, 18.37], [-1.36, 0.69, 19.0], [-2.78, 2.5, 19.62], [-15.32, -1.89, 20.28], [-13.9, -6.21, 20.86], [-4.2, 1.91, 21.44], [-13.9, -2.48, 22.1], [-12.49, -0.67, 22.72], [-2.78, 1.25, 23.35], [-15.27, -3.05, 23.97], [-2.78, 4.99, 24.59], [-4.2, 0.6, 25.26], [-13.9, -3.73, 25.83], [-12.59, -1.79, 26.34], [-2.67, 0.09, 27.03], [-1.18, 1.77, 27.76], [-2.76, 3.57, 28.18], [-15.3, -0.78, 28.85], [-12.95, -5.03, 30.0], [-12.45, -2.73, 30.25], [-14.63, -1.99, 31.02], [-1.16, 0.65, 30.92], [-10.94, -3.16, 8.13], [-9.52, -1.66, 7.31], [-10.7, -0.29, 8.78], [-12.61, -4.24, 9.19], [-8.71, -2.33, 9.46], [-7.08, -0.62, 10.26], [-11.11, -4.89, 10.94], [-9.76, -3.01, 11.52], [-11.19, -1.17, 12.09], [-15.27, 0.59, 12.77], [-8.34, -3.72, 13.4], [-6.92, -1.79, 14.02], [-13.9, 0.02, 14.64], [-12.54, 1.85, 15.31], [-11.12, -2.47, 15.88], [-9.76, -0.58, 16.46], [-11.12, 1.26, 17.13], [-12.49, -3.15, 17.75], [-8.34, -1.23, 18.37], [-12.49, 0.69, 19.0], [-11.12, -3.72, 19.62], [-9.76, -1.89, 20.28], [-11.12, 0.01, 20.86], [-12.54, -4.32, 21.44], [-8.34, -2.48, 22.1], [-6.92, -0.67, 22.72], [-11.12, -4.97, 23.35], [-9.71, -3.05, 23.97], [-11.12, -1.24, 24.59], [-15.32, 0.6, 25.26], [-8.34, -3.73, 25.83], [-6.98, -1.85, 26.43], [-13.89, 0.07, 27.13], [-9.68, -4.32, 27.73], [-11.13, -2.32, 28.18], [-9.66, -0.56, 28.82], [-10.89, 1.39, 29.5], [-6.99, -2.95, 30.69], [-10.16, -0.5, 31.25], [-13.13, 1.31, 30.93], [-13.86, -1.84, 43.12], [-12.95, -3.89, 42.99], [-2.17, 4.66, 42.62], [-0.33, 0.54, 42.36], [-1.27, 2.64, 41.9], [-14.71, 0.06, 41.65], [-12.88, -4.05, 40.76], [-13.82, -1.95, 40.83], [-0.24, 0.35, 40.17], [-2.1, 4.5, 40.21], [-1.14, 2.36, 39.47], [-14.85, 0.37, 39.18], [-13.89, -1.78, 38.53], [-12.96, -3.85, 38.37], [-2.19, 4.71, 37.91], [-0.33, 0.55, 37.79], [-1.29, 2.74, 37.09], [-14.67, -0.02, 36.79], [-12.87, -4.06, 36.09], [-13.79, -2.0, 35.91], [-0.26, 0.38, 35.5], [-2.11, 4.52, 35.42], [-1.14, 2.35, 34.63], [-14.87, 0.34, 34.42], [-13.9, -1.83, 33.64], [-12.9, -3.87, 33.51], [-2.25, 4.74, 33.17], [-0.33, 0.6, 33.0], [-2.1, 2.55, 31.95], [-14.66, 0.06, 32.08], [-3.43, 2.82, 43.12], [-2.52, 0.78, 42.99], [-5.65, 3.11, 42.62], [-3.8, -1.01, 42.36], [-4.74, 1.08, 41.9], [-4.28, 4.73, 41.65], [-2.45, 0.61, 40.76], [-3.39, 2.72, 40.83], [-3.72, -1.2, 40.17], [-5.57, 2.94, 40.21], [-4.61, 0.8, 39.47], [-4.42, 5.04, 39.18], [-3.47, 2.89, 38.53], [-2.54, 0.82, 38.37], [-5.67, 3.16, 37.91], [-3.81, -1.0, 37.79], [-4.79, 1.17, 37.11], [-4.26, 4.69, 36.79], [-2.46, 0.63, 36.09], [-3.37, 2.69, 36.06], [-3.74, -1.17, 35.51], [-5.6, 2.97, 35.48], [-4.64, 0.83, 34.69], [-4.47, 5.12, 34.41], [-3.53, 2.98, 33.87], [-2.61, 0.86, 33.53], [-5.7, 3.31, 33.27], [-3.91, -0.91, 33.1], [-4.62, 1.51, 32.21], [-4.36, 4.69, 31.95], [-6.91, 1.27, 43.12], [-6.0, -0.77, 42.99], [-9.12, 1.55, 42.62], [-7.28, -2.57, 42.36], [-8.22, -0.47, 41.9], [-7.76, 3.17, 41.65], [-5.92, -0.94, 40.76], [-6.86, 1.16, 40.83], [-7.2, -2.76, 40.17], [-9.05, 1.38, 40.21], [-8.09, -0.76, 39.47], [-7.9, 3.48, 39.18], [-6.94, 1.34, 38.53], [-6.01, -0.74, 38.37], [-9.14, 1.6, 37.91], [-7.28, -2.56, 37.79], [-8.25, -0.39, 37.12], [-7.74, 3.1, 36.81], [-5.93, -0.96, 36.11], [-6.83, 1.11, 35.98], [-7.19, -2.78, 35.51], [-9.05, 1.37, 35.49], [-8.09, -0.81, 34.74], [-7.91, 3.48, 34.43], [-6.86, 1.39, 33.68], [-6.05, -0.76, 33.6], [-9.15, 1.63, 33.3], [-7.29, -2.55, 33.01], [-8.23, -0.28, 32.43], [-7.78, 3.13, 31.99], [-10.38, -0.29, 43.12], [-9.47, -2.33, 42.99], [-12.6, -0.0, 42.62], [-10.75, -4.13, 42.36], [-11.69, -2.03, 41.9], [-11.24, 1.61, 41.65], [-9.4, -2.5, 40.76], [-10.34, -0.39, 40.83], [-10.67, -4.32, 40.17], [-12.53, -0.17, 40.21], [-11.57, -2.31, 39.47], [-11.38, 1.93, 39.18], [-10.42, -0.22, 38.53], [-9.49, -2.29, 38.37], [-12.62, 0.04, 37.91], [-10.76, -4.12, 37.79], [-11.75, -1.95, 37.1], [-11.21, 1.55, 36.8], [-9.39, -2.52, 36.12], [-10.32, -0.46, 36.03], [-10.67, -4.33, 35.52], [-12.5, -0.16, 35.41], [-11.54, -2.36, 34.69], [-11.34, 1.94, 34.42], [-10.39, -0.25, 33.8], [-9.47, -2.29, 33.42], [-12.57, -0.06, 33.15], [-10.68, -4.17, 33.11], [-11.61, -1.97, 32.3], [-11.11, 1.55, 32.01]], "largest_force_eV_per_A": 0.022}, "notes_on_the_results": {"warnings": ["The Fermi level has reached r²SCAN's own conduction band, whose carriers hold it back, so the barriers are less sure. The edges are read just behind the relaxed atoms.", "The joined cell has rearranged, moving an atom of Ge in Cu₂ZnGeSe₄ by 2.0 Å, and another search could end elsewhere.", "The crystals have begun to react or mix, and the values include that. These atoms have lost at least half of their shortest bonds to their own crystal, and are bonded to the other: 2 Ge of Cu₂ZnGeSe₄ (from Se to Co) and 2 Se of Cu₂ZnGeSe₄ (from Ge to Co).", "Co₂Si relaxed to a volume 6% under that of the measured structure from which it started."]}, "run_times": ["structure search with the learned potential PET-MAD and D3 (240 atoms): 676 s on 16 vCPUs (Intel Xeon).", "r²SCAN+rVV10 potentials and edges of a bulk crystal in our DFT code (8 atoms): 9 s on 16 vCPUs (Intel Xeon).", "HSE06 band edges of a bulk crystal in our DFT code (8 atoms): 12 s on 16 vCPUs (AMD EPYC).", "r²SCAN+rVV10 relaxation of a slab in our DFT code, 7 runs (120 to 240 atoms): 203 to 3,323 s each on 16 vCPUs (AMD EPYC).", "r²SCAN+rVV10 single point of a slab in our DFT code, 3 runs (240 atoms): 498 to 830 s each on 60 vCPUs (AMD EPYC).", "r²SCAN+rVV10 single point of a slab in our DFT code, 4 runs (120 atoms): 71 to 318 s each on 16 vCPUs (AMD EPYC)."]}